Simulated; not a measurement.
{"formula": "Na4PuSb3Te8", "space_group": "R-3m", "property": "magnetic ground state among collinear orders", "method": {"name": "r²SCAN+rVV10", "program": "dft", "known_error": "On compounds of Ce, Yb and the actinides in our tests, it told rightly whether a magnet has a net moment or is an antiferromagnet in 29 of 41, and gave moments to 30 of 43 that have no magnetic order."}, "notes": ["The moments are spins alone, and a site's is that within a sphere whose radius is about 0.4 of its atom's shortest bond.", "A label such as Te2 counts that element's sites, in the structure's order.", "The values with spin–orbit coupling rest on a further run, with no atom moved and the spins started along c. All the others leave it out. A small change in an actinide's spin doesn't show that the coupling matters little.", "A partly filled 5f shell has several states in r²SCAN, and a calculation can end in one that is up to 0.1 eV per atom above the lowest, with another gap and another ranking of the magnetic orders.", "The moments on plutonium are the spins alone, without the orbital moment, which opposes the spin and is usually as large or larger. The real moments on plutonium, and their order, may be quite different, or they may vanish. With five 5f electrons plutonium's real moment is about 1 μB at most, and with six it is zero, so a larger spin here doesn't mean a larger real moment.", "With moments on an open 5f shell, the gap in r²SCAN+rVV10 was typically one to two thirds of HSE06's in our tests, both without spin–orbit coupling, which may narrow them.", "With spin–orbit coupling a gap in r²SCAN+rVV10 is usually too narrow, so it needn't be nearer the real one than the gap without."], "caution": "Some of these results are doubtful; see the notes after them.", "structure": {"cell": {"a": 8.829, "c": 22.4}, "sites": [["Na", "3a", 0, 0, 0], ["Na", "9e", 0.5, 0, 0], ["Pu", "3b", 0, 0, 0.5], ["Sb", "9d", 0.5, 0, 0.5], ["Te", "6c", 0, 0, 0.2446], ["Te", "18h", 0.1643, 0.8357, 0.0878]], "relaxed_in": "r²SCAN+rVV10", "starting_structure": "a calculated one from the Alexandria database"}, "values": {"magnetic_order": "antiferromagnetic", "kind_of_order_is_decided_in_this_method": false, "net_moment_μB_per_formula_unit": 0.0, "site_moments_μB": {"Pu": [4.96, -4.96], "Te2": [0.03, -0.03]}, "with_spin_orbit": {"sizes_of_spin_moments_μB": {"Pu": 4.77}}, "without_it_on_the_same_k_points": {"sizes_of_spin_moments_μB": {"Pu": 4.96}}, "list_of_orders_from_another_structure_or_filling": [{"order": "the ground state's order (spins opposed in 2/3 of the Pu–Pu pairs at 8.81 Å and 2/3 at 9.06 Å)", "energy_meV_per_magnetic_atom": -3.2}, {"order": "spins opposed in 2/3 of the Pu–Pu pairs at 8.81 Å and 1/3 at 9.06 Å", "energy_meV_per_magnetic_atom": -3.2}, {"order": "parallel spins", "energy_meV_per_magnetic_atom": 0}, {"order": "spins opposed in none of the Pu–Pu pairs at 8.81 Å and all at 9.06 Å", "energy_meV_per_magnetic_atom": 0.2}]}, "ground_state": {"method": "r²SCAN+rVV10", "program": "dft", "energy_above_hull_meV_per_atom": 7}, "notes_on_the_results": {"notes": ["By their coarse meshes of k-points, the list's energies can be several meV off.", "The runs in the list of orders had another structure, spin state or filling of the orbitals than the ground state, so their energies don't measure the coupling of its spins.", "The magnetic order is undecided, since the lowest states are too close to rank with confidence. One of them has a net moment of 5.0 μB per formula unit, and the values are for another. Spins are opposed in 2/3 of the Pu–Pu pairs at 8.83 Å and in 2/3 at 9.04 Å. The spins form alternating (012) layers, 6.3 Å apart. With its spins parallel, the net moment is 5.00 μB per formula unit, which counts the spin outside the spheres too.", "This is the lowest state found from four collinear starts. The list's distances and energies, per Pu, are from rougher runs with fewer k-points, on the structure to which parallel spins first relaxed. With the two compared states relaxed and with the full k-points, this state lies 0.4 meV per Pu below parallel spins. In the rougher runs, an opposed order at −3.2 meV per Pu has a gap in r²SCAN+rVV10 that is 0.06 eV wider than parallel spins'.", "Parallel spins gain 31 meV per Pu by a distortion that changes the crystal's symmetry, to which an opposed order led, and the comparison allows for that. Much of that gain may come from another filling of the f orbitals, and not from the atoms' moves.", "In its magnetic order, a distortion shifts atoms by up to 0.01 Å, which is averaged out in the structure that is given.", "The ground state's band edges weren't searched for again with spin–orbit coupling, so its gap with that may be too wide."]}}